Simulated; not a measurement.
{"formula": "SiSe", "space_group": "Cmc2_1", "property": "phonon spectrum", "method": {"name": "harmonic phonons by finite displacements in r²SCAN+rVV10", "program": "The DFT code for the forces and phonopy 4.13 for the interpolation, with our own scripts for the force constants and sums", "known_error": "In our tests of r²SCAN on insulators without moments, the highest optical frequency at Γ, without any longitudinal shift, was typically 1.3% from the measured one (91 crystals) and the entropy at 298 K 1.2% (62), with nine in ten within about 6 and 4%, but one soft polar mode was 30% too low."}, "notes": ["The force constants are from frozen waves at 6 distinct wavevectors, on a superlattice that is at least 7 Å across.", "The LO–TO splitting is from Born charges and ε∞ found by perturbation theory with r²SCAN.", "The sums over the modes are given whether or not the crystal survives to each temperature, and leave out anharmonicity and thermal expansion.", "An instability between the calculated wavevectors could be missed, as could a weak one to a uniform strain.", "The Debye temperature is that of a Debye spectrum with the same mean frequency, and can lie far from the usual one, which rests on the sound waves.", "The dispersion's lines are in the reciprocal axes of the conventional cell, and run from Γ up to the wave that doubles the primitive cell. A point with * is interpolated, which is least sure for the lowest branches, and can make a real mode imaginary. At ζ = 0 the longitudinal modes have their shift for that direction. On a superlattice under 10 Å across, a low mode with * can be off by half or more, as one was in our test of HfVGe.", "Wavevectors q are in the reciprocal axes of the conventional cell. After ≡ comes the shortest equivalent one."], "caution": "Some of these results are doubtful; see the notes after them.", "structure": {"cell": {"a": 3.506, "b": 14.032, "c": 3.967}, "sites": [["Si", "4a", 0, 0.0457, 0], ["Se", "4a", 0, 0.3493, 0.4433]], "relaxed_in": "r²SCAN+rVV10", "starting_structure": "a calculated one from the Alexandria database"}, "values": {"has_imaginary_modes": false, "highest_frequency_cm-1": 528, "optical_frequencies_at_gamma_cm-1": [62, 72, 124, 168, 363, 365, 414, 515, 528], "frequencies_at_zone_boundary_cm-1": {"q = (1/2, 1/2, 0)": [19, 64, 83, 90, 117, 174, 200, 336, 413, 437, 483, 523], "q = (1, 0, 0) ≡ (0, 1, 0)": [27, 36, 44, 63, 68, 121, 165, 363, 364, 414, 516, 525], "q = (1, 0, 1/2) ≡ (0, 1, 1/2)": [65, 65, 81, 81, 124, 124, 347, 347, 362, 362, 487, 487], "q = (0, 0, 1/2)": [75, 75, 82, 82, 116, 116, 339, 339, 361, 361, 487, 487], "q = (1/2, 1/2, 1/2)": [77, 77, 142, 142, 143, 143, 298, 298, 412, 412, 466, 466]}, "dispersion_cm-1": {"(ζ, 0, 0)": {"ζ = 0": [0, 0, 0, 62, 72, 124, 168, 365, 404, 414, 515, 528], "ζ = 1/4*": [44, 52, 62, 69, 98, 163, 171, 377, 403, 410, 499, 525], "ζ = 1/2*": [19, 64, 83, 91, 116, 174, 200, 336, 413, 437, 483, 523], "ζ = 3/4*": [44, 51, 61, 72, 94, 170, 173, 374, 400, 405, 499, 523], "ζ = 1": [27, 36, 44, 63, 68, 121, 165, 363, 364, 414, 516, 525]}, "(0, ζ, 0)": {"ζ = 0": [0, 0, 0, 62, 72, 124, 168, 363, 365, 418, 515, 528], "ζ = 1/4*": [9, 14, 16, 63, 72, 123, 168, 363, 365, 417, 515, 528], "ζ = 1/2*": [18, 25, 30, 63, 70, 122, 167, 363, 365, 416, 516, 527], "ζ = 3/4*": [24, 33, 40, 63, 68, 121, 166, 363, 364, 415, 516, 526], "ζ = 1": [27, 36, 44, 63, 68, 121, 165, 363, 364, 414, 516, 525]}, "(0, 0, ζ)": {"ζ = 0": [0, 0, 0, 72, 81, 124, 170, 363, 365, 414, 515, 528], "ζ = 1/8*": [7, 21, 41, 79, 114, 121, 175, 363, 365, 408, 510, 524], "ζ = 1/4*": [30, 43, 64, 93, 112, 137, 221, 362, 363, 394, 498, 514], "ζ = 3/8*": [56, 63, 77, 99, 106, 129, 287, 361, 362, 373, 487, 498], "ζ = 1/2": [75, 75, 82, 82, 116, 116, 339, 339, 361, 361, 487, 487]}}, "density_of_states": {"bin_width_cm-1": 40, "percent_of_modes": [3, 17, 15, 11, 7, 2, 2, 2, 4, 12, 8, 4, 10, 2]}, "mean_frequency_cm-1": 245, "mean_frequency_by_element_cm-1": {"Si": 352, "Se": 138}, "debye_temperature_of_the_mean_frequency_K": 470, "widest_gap_cm-1": 20, "branch_groups": [{"branches": 10, "range_cm-1": [0, 437], "kinetic_energy_percent": {"Se": 59, "Si": 41}}, {"branches": 2, "range_cm-1": [457, 528], "kinetic_energy_percent": {"Si": 95}}], "zero_point_energy_meV_per_atom": 45.6, "vibrational_free_energy_meV_per_atom": {"50 K": 45, "100 K": 41, "200 K": 23, "298 K": -4, "600 K": -125, "1000 K": -344}, "vibrational_entropy_J_per_K_mol_atoms": {"50 K": 4.5, "100 K": 11.3, "200 K": 22.0, "298 K": 30.1, "600 K": 46.1, "1000 K": 58.5}, "isochoric_heat_capacity_J_per_K_mol_atoms": {"50 K": 7.2, "100 K": 12.4, "200 K": 18.6, "298 K": 21.5, "600 K": 24.0, "1000 K": 24.6}, "isochoric_specific_heat_at_298_K_J_per_g_K": 0.401, "mean_on_site_force_constant_N_per_m": {"Si": 240, "Se": 140}, "rms_displacement_along_one_axis_at_298_K_Å": {"Si": 0.113, "Se": 0.135}, "rms_displacement_along_one_axis_at_0_K_Å": {"Si": 0.051, "Se": 0.049}, "rms_displacement_by_axis_at_298_K_Å": {"Si": {"a": 0.093, "b": 0.138, "c": 0.104}, "Se": {"a": 0.091, "b": 0.138, "c": 0.165}}}, "ground_state": {"method": "r²SCAN+rVV10", "program": "dft", "energy_above_hull_meV_per_atom": 47, "magnetic_order": "none"}, "notes_on_the_results": {"notes": ["The optical frequencies at Γ are without the shift of the longitudinal modes, which takes none above the highest.", "The zone's boundary is listed only where a wave doubles the cell. The softest mode there has 100% of its kinetic energy on Se, and moves the atoms mostly along c. Se moves furthest.", "The displacements are rough, since they rest on long waves that slide layers, chains or molecules past one another.", "The remaining notes are on the crystal's structure and ground state.", "At its size, the gap in r²SCAN+rVV10 is typically 20 to 40% too narrow, by our tests, and can be under half the real one."]}, "run_times": {"this_property": ["r²SCAN+rVV10 single point (4 atoms, 576 k-points): 17 s on 4 vCPUs (AMD EPYC).", "r²SCAN+rVV10 single point, 32 runs: from 10 s (4 atoms, 576 k-points) to 28 s (8 atoms, 288 k-points) on 16 vCPUs (AMD EPYC), summing to 8.7 min.", "r²SCAN DFPT permittivity and Born charges with their ground state (4 atoms, 450 k-points, 1,440-point k-mesh for the density and further k-points of its own for the field's response): 44 s on 4 vCPUs (AMD EPYC).", "phonopy, phonon spectrum and thermal properties from given force constants (4 atoms): 1 s on 4 vCPUs (Intel Xeon).", "phonopy, phonon density of states from given force constants (4 atoms): 2 s on 4 vCPUs (Intel Xeon).", "phonopy, phonon dispersion from given force constants (4 atoms): 1 s on 4 vCPUs (Intel Xeon).", "Together these used 2.4 vCPU-hours."]}}